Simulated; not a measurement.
{"material": "amorphous Al₀.₅Si₀.₅N₁.₁₇ on monolayer WSe₂", "family": "amorphous insulators on monolayer channels", "design": {"channel": "WSe2", "host": "Al", "guest": "Si", "share": 0.5, "nitrogen": 1}, "what": "one periodic stack of amorphous Al₀.₅Si₀.₅N₁.₁₇ and monolayer WSe₂, with two interfaces", "formula": "Al37W12H8N89Se24Si37", "method": "A stack is periodic, with one perfect trigonal prismatic sheet of 12 formula units between the two faces of a film of the insulator. The film was melted and quenched alone by the learned potential PET-MAD, with every mass set to 25 u, and four hydrogens on each face, which extra anions balance (two H₂O in an oxide). Restraints kept it within 21 Å, the anions apart, and each hydrogen on an anion near its face. That potential, with D3's dispersion, laid the sheet on the film and set the stack's height. Then r²SCAN+rVV10 relaxed its atoms for up to about eight steps at Γ, and r²SCAN at one other k-point lined up the sheet and the film's middle by the potentials at their atoms. The insulator's edges are medians over 5 cells of the glass alone, which PET-MAD quenched and r²SCAN relaxed. They are from PBE0 with 1/ε∞ of exact exchange, in one snapshot of PET-MAD's zero-point and 300 K vibrations. The sheet is cut from the 2H crystal, as r²SCAN+rVV10 relaxes that. Its edges are the free sheet's in HSE06, each moved as spin–orbit coupling moves r²SCAN's. The code is our DFT code, but for the crystal, the spin–orbit shifts and the glass's ε∞, which are VASP's.", "check_against_measurements": {"summary": "This method failed its check, against 20 barriers for holes by photoemission on MoS₂ and WS₂ of one or more layers. A change of insulator was 1.31 eV off (root mean square), where 0.5 was allowed and predicting no change gives 1.28. The values were 1.0 eV off, and the worst, one each of TiO₂ and ZnO, 2.5 eV. Three changes of channel on silica were 0.95 eV off, against 0.57. Six conduction edges by internal photoemission were from 0.4 eV too low to 1.4 eV too high. These figures are from before hydrogen was tethered to the anions in the melt. The channel's gap, which the barrier for electrons subtracts, is unchecked, as are the density, the permittivity and the bonds.", "properties": {}}, "caveats": ["The barriers rest on the dipoles of the film's faces, which the potential and the assumed amount of hydrogen set, and the standard errors leave that out. The potential feels no long-range field, and nothing keeps a film unpolarised. So a stack's barriers are for the film's middle, between faces whose own can differ by 2 eV. An insulator that is grown on a sheet may meet it quite differently, and its screening of the sheet's gap isn't included.", "A stack has a gap if r²SCAN gives it over 0.3 eV at its one k-point. The others are averaged in, and the mean is unsound if they are the majority.", "By our own rule, a cell is partly crystallised if its cations' strongest Bragg peak is over half a perfect crystal's. Glassy ones have 0.15 to 0.4 of it, and some lie between.", "The hybrid's gaps of these glasses can miss those of real films by about 2 eV either way. Silica's is 9.9 eV against a measured 8.9 (Afanas'ev and Stesmans, 2000).", "The quick quench leaves defects in some films, such as molecules of water, or silicon with under four anions."], "this_stack": {"electron_barrier_ev": 0.615, "hole_barrier_ev": 1.886, "r2scan_gap_at_one_k_point_ev": 1.564}, "mean_of_all_stacks": {"electron_barrier_ev": 1.005, "hole_barrier_ev": 1.495, "percent_with_a_gap": 93.75}, "partly_crystallised": false, "strongest_bragg_peak_of_the_cations": 0.237, "closest_pair_across_without_hydrogen": {"atoms": "Se–N", "angstrom": 2.98}, "hydrogens_on_no_anion": 0, "oxygens_with_two_or_more_hydrogens": 0, "silicons_with_under_four_anions": 3, "quench_ps": 13.8, "structure_from_learned_potential": {"lattice_angstrom": [[11.424, 0.0, 0.0], [-5.712, 9.894, 0.0], [0.0, 0.0, 25.759]], "sites_fractional": [["W", 0.1472, 0.6552, 0.0545], ["Se", 0.813, 0.3209, 0.9909], ["Se", 0.8152, 0.3219, 0.1199], ["W", 0.3156, 0.9898, 0.0546], ["Se", 0.9762, 0.6529, 0.992], ["Se", 0.9807, 0.6553, 0.1196], ["W", 0.1482, 0.1561, 0.054], ["Se", 0.8144, 0.8218, 0.9895], ["Se", 0.8126, 0.8211, 0.1187], ["W", 0.3151, 0.4893, 0.0537], ["Se", 0.9802, 0.1548, 0.9903], ["Se", 0.9814, 0.1553, 0.1191], ["W", 0.4828, 0.8234, 0.0545], ["Se", 0.1468, 0.4881, 0.9898], ["Se", 0.149, 0.4895, 0.1186], ["W", 0.4799, 0.3217, 0.054], ["Se", 0.1478, 0.9876, 0.9897], ["Se", 0.1486, 0.9902, 0.1184], ["W", 0.6468, 0.6552, 0.0535], ["Se", 0.3146, 0.322, 0.9888], ["Se", 0.3138, 0.323, 0.1188], ["W", 0.8137, 0.9884, 0.0544], ["Se", 0.4813, 0.6567, 0.9889], ["Se", 0.4816, 0.656, 0.1182], ["W", 0.6475, 0.1549, 0.0553], ["Se", 0.3158, 0.823, 0.9912], ["Se", 0.3144, 0.8216, 0.1191], ["W", 0.8119, 0.4871, 0.0556], ["Se", 0.4821, 0.1554, 0.9899], ["Se", 0.4809, 0.1564, 0.1195], ["W", 0.9801, 0.822, 0.0547], ["Se", 0.6477, 0.4874, 0.9892], ["Se", 0.6441, 0.4885, 0.1183], ["W", 0.9809, 0.3218, 0.0548], ["Se", 0.6481, 0.99, 0.9897], ["Se", 0.6486, 0.9886, 0.1196], ["N", 0.0371, 0.5432, 0.7179], ["Al", 0.2893, 0.9263, 0.3554], ["N", 0.3599, 0.0588, 0.7472], ["Si", 0.4125, 0.9411, 0.7341], ["N", 0.807, 0.0435, 0.777], ["N", 0.0166, 0.2505, 0.8582], ["N", 0.8412, 0.774, 0.3217], ["N", 0.1598, 0.1026, 0.3244], ["Si", 0.8248, 0.5957, 0.482], ["Al", 0.6839, 0.2856, 0.5282], ["N", 0.0697, 0.4793, 0.5673], ["N", 0.7319, 0.9387, 0.5042], ["N", 0.4929, 0.1601, 0.5319], ["N", 0.3404, 0.4087, 0.8186], ["Si", 0.7088, 0.123, 0.7662], ["N", 0.6799, 0.3881, 0.3308], ["Al", 0.595, 0.628, 0.4321], ["Si", 0.5656, 0.4366, 0.3363], ["Si", 0.9671, 0.6227, 0.8731], ["Al", 0.8431, 0.7017, 0.2552], ["Si", 0.9456, 0.631, 0.7028], ["Al", 0.1871, 0.3892, 0.8434], ["N", 0.2658, 0.7827, 0.7477], ["Si", 0.7873, 0.081, 0.5517], ["Al", 0.5326, 0.3947, 0.4662], ["N", 0.0802, 0.3832, 0.2366], ["N", 0.6728, 0.8445, 0.6599], ["Al", 0.7261, 0.7833, 0.5275], ["Al", 0.5828, 0.9311, 0.6393], ["Al", 0.3935, 0.0808, 0.4654], ["N", 0.7735, 0.194, 0.5079], ["N", 0.9886, 0.9384, 0.4112], ["N", 0.4951, 0.9435, 0.239], ["N", 0.9374, 0.6264, 0.6363], ["Si", 0.5727, 0.8852, 0.3569], ["Si", 0.9925, 0.5065, 0.4117], ["Al", 0.7867, 0.65, 0.7953], ["N", 0.0257, 0.8031, 0.7227], ["N", 0.9003, 0.5996, 0.4193], ["Si", 0.9575, 0.9051, 0.7356], ["Si", 0.2217, 0.5146, 0.2565], ["N", 0.4547, 0.831, 0.5825], ["Al", 0.7869, 0.9977, 0.7041], ["N", 0.9424, 0.4925, 0.2899], ["N", 0.2597, 0.2516, 0.7042], ["Si", 0.4494, 0.5031, 0.5499], ["Si", 0.2025, 0.9938, 0.5894], ["N", 0.9342, 0.7253, 0.8406], ["Al", 0.9935, 0.1328, 0.7986], ["N", 0.3553, 0.7495, 0.8475], ["N", 0.756, 0.5268, 0.2346], ["N", 0.2509, 0.6725, 0.2794], ["N", 0.5741, 0.3033, 0.6709], ["N", 0.4959, 0.264, 0.8389], ["Al", 0.0896, 0.6534, 0.3109], ["Al", 0.4032, 0.2259, 0.7148], ["Si", 0.1797, 0.4855, 0.6141], ["N", 0.9313, 0.0948, 0.5752], ["Si", 0.9524, 0.3461, 0.2769], ["N", 0.8411, 0.3354, 0.3986], ["N", 0.6512, 0.0607, 0.3482], ["Si", 0.2701, 0.3214, 0.4653], ["Si", 0.2091, 0.6483, 0.7046], ["N", 0.2619, 0.5425, 0.7344], ["N", 0.4162, 0.3377, 0.2992], ["N", 0.8336, 0.103, 0.4214], ["N", 0.3298, 0.5275, 0.5826], ["Si", 0.3937, 0.2295, 0.5454], ["N", 0.7482, 0.6933, 0.4729], ["Al", 0.9249, 0.9594, 0.6159], ["N", 0.399, 0.8102, 0.378], ["N", 0.0366, 0.4481, 0.4637], ["N", 0.575, 0.5798, 0.3114], ["N", 0.2704, 0.0176, 0.4126], ["N", 0.1311, 0.7006, 0.8944], ["Al", 0.7373, 0.4243, 0.4001], ["Al", 0.9222, 0.353, 0.8418], ["N", 0.1185, 0.3224, 0.6366], ["N", 0.2323, 0.6557, 0.6405], ["N", 0.4397, 0.4927, 0.4799], ["N", 0.865, 0.4569, 0.8759], ["N", 0.798, 0.8104, 0.7669], ["Al", 0.1354, 0.28, 0.3449], ["Al", 0.2802, 0.6281, 0.3492], ["Al", 0.3963, 0.0866, 0.8299], ["Si", 0.1023, 0.2192, 0.69], ["N", 0.3076, 0.6534, 0.4981], ["N", 0.1864, 0.2376, 0.4096], ["N", 0.2111, 0.9339, 0.8383], ["N", 0.4022, 0.0756, 0.31], ["N", 0.4802, 0.9676, 0.4745], ["N", 0.7601, 0.2615, 0.8047], ["N", 0.5438, 0.981, 0.7775], ["N", 0.7525, 0.2575, 0.2584], ["Al", 0.0327, 0.9104, 0.8417], ["N", 0.9574, 0.244, 0.3268], ["Si", 0.6587, 0.7081, 0.6265], ["N", 0.443, 0.9845, 0.8744], ["N", 0.631, 0.552, 0.6498], ["N", 0.2427, 0.1525, 0.5765], ["N", 0.6284, 0.8551, 0.8489], ["Al", 0.6709, 0.0362, 0.4652], ["Si", 0.0811, 0.4342, 0.7494], ["Al", 0.9555, 0.7695, 0.3827], ["Si", 0.4927, 0.4038, 0.8166], ["N", 0.5829, 0.8102, 0.3013], ["N", 0.17, 0.3366, 0.5111], ["Al", 0.6844, 0.2157, 0.6452], ["N", 0.5629, 0.6731, 0.5615], ["N", 0.4968, 0.4102, 0.7459], ["Al", 0.3722, 0.793, 0.4504], ["Si", 0.6375, 0.4706, 0.708], ["N", 0.7022, 0.4157, 0.4789], ["N", 0.7919, 0.553, 0.735], ["Al", 0.6901, 0.3702, 0.8398], ["Si", 0.6753, 0.7456, 0.3285], ["N", 0.3867, 0.5705, 0.2363], ["Al", 0.2593, 0.6465, 0.796], ["N", 0.4344, 0.9223, 0.6706], ["Al", 0.0373, 0.92, 0.2987], ["N", 0.5775, 0.4674, 0.4012], ["Si", 0.2777, 0.8418, 0.8691], ["N", 0.0689, 0.0166, 0.7801], ["N", 0.6584, 0.0752, 0.5926], ["Si", 0.7758, 0.4211, 0.2768], ["Al", 0.8312, 0.9376, 0.4327], ["N", 0.0515, 0.2735, 0.7449], ["N", 0.7204, 0.1235, 0.6972], ["N", 0.1031, 0.8173, 0.3341], ["Al", 0.1094, 0.2309, 0.5728], ["Si", 0.1502, 0.0689, 0.3984], ["N", 0.1243, 0.5988, 0.3749], ["N", 0.1028, 0.4813, 0.8151], ["Si", 0.4114, 0.4914, 0.2881], ["Si", 0.7731, 0.9038, 0.8143], ["Al", 0.9018, 0.2743, 0.4575], ["Al", 0.1805, 0.92, 0.7626], ["N", 0.9081, 0.9659, 0.8592], ["Si", 0.8169, 0.1822, 0.3668], ["N", 0.6565, 0.8029, 0.3942], ["N", 0.3635, 0.2394, 0.48], ["Al", 0.4814, 0.9964, 0.5516], ["Al", 0.3287, 0.4114, 0.744], ["Si", 0.5051, 0.8978, 0.8381], ["Al", 0.9285, 0.512, 0.5831], ["N", 0.0457, 0.8986, 0.6025], ["Al", 0.5731, 0.086, 0.2862], ["N", 0.8057, 0.779, 0.5907], ["Al", 0.4415, 0.7663, 0.2547], ["Si", 0.1522, 0.4862, 0.5103], ["N", 0.9838, 0.8552, 0.2338], ["Si", 0.3295, 0.1695, 0.3079], ["N", 0.9183, 0.6368, 0.5368], ["Si", 0.9313, 0.7324, 0.5913], ["N", 0.7394, 0.3687, 0.5932], ["N", 0.2689, 0.4625, 0.3251], ["N", 0.3001, 0.9267, 0.582], ["Si", 0.4098, 0.686, 0.5536], ["N", 0.4991, 0.3901, 0.5683], ["Si", 0.6163, 0.4105, 0.6162], ["N", 0.9619, 0.0287, 0.6851], ["Si", 0.3281, 0.8222, 0.6224], ["N", 0.6525, 0.5185, 0.8334], ["H", 0.4221, 0.9534, 0.2201], ["H", 0.0364, 0.8799, 0.2003], ["H", 0.6651, 0.4926, 0.217], ["H", 0.75, 0.243, 0.2191], ["H", 0.991, 0.1878, 0.8892], ["H", 0.8762, 0.9731, 0.8952], ["H", 0.5969, 0.7749, 0.8732], ["H", 0.155, 0.6341, 0.9104]]}, "structure_after_r2scan": {"lattice_angstrom": [[11.424, 0.0, 0.0], [-5.712, 9.894, 0.0], [0.0, 0.0, 25.759]], "sites_fractional": [["W", 0.1377, 0.6509, 0.0537], ["Se", 0.8037, 0.3162, 0.9899], ["Se", 0.8053, 0.3171, 0.1194], ["W", 0.3065, 0.9855, 0.0538], ["Se", 0.9664, 0.6487, 0.991], ["Se", 0.9712, 0.6502, 0.1192], ["W", 0.1388, 0.1518, 0.0535], ["Se", 0.8051, 0.8177, 0.9887], ["Se", 0.8028, 0.8159, 0.1187], ["W", 0.3057, 0.485, 0.0531], ["Se", 0.9707, 0.1505, 0.9897], ["Se", 0.9722, 0.1508, 0.1191], ["W", 0.4742, 0.8189, 0.0539], ["Se", 0.1376, 0.4834, 0.9887], ["Se", 0.1401, 0.4858, 0.1182], ["W", 0.4704, 0.3167, 0.0532], ["Se", 0.1382, 0.9835, 0.9888], ["Se", 0.1401, 0.9863, 0.1179], ["W", 0.638, 0.6503, 0.0528], ["Se", 0.3047, 0.3176, 0.988], ["Se", 0.3048, 0.3187, 0.1184], ["W", 0.8044, 0.9838, 0.0541], ["Se", 0.4725, 0.6521, 0.988], ["Se", 0.4729, 0.6512, 0.1177], ["W", 0.6378, 0.1499, 0.0545], ["Se", 0.3076, 0.819, 0.9905], ["Se", 0.3052, 0.8172, 0.1187], ["W", 0.8022, 0.4823, 0.0548], ["Se", 0.4727, 0.1509, 0.9886], ["Se", 0.4715, 0.1517, 0.1191], ["W", 0.9709, 0.8178, 0.0544], ["Se", 0.638, 0.4825, 0.9881], ["Se", 0.6346, 0.483, 0.1179], ["W", 0.9718, 0.3176, 0.0544], ["Se", 0.6393, 0.9855, 0.9887], ["Se", 0.6394, 0.9841, 0.1194], ["N", 0.0386, 0.543, 0.7175], ["Al", 0.2917, 0.9275, 0.3558], ["N", 0.362, 0.0604, 0.7471], ["Si", 0.4135, 0.9422, 0.7343], ["N", 0.808, 0.0425, 0.7761], ["N", 0.0179, 0.2492, 0.8584], ["N", 0.8425, 0.7748, 0.3219], ["N", 0.1617, 0.1034, 0.3248], ["Si", 0.8263, 0.5959, 0.4819], ["Al", 0.6872, 0.2872, 0.5284], ["N", 0.0719, 0.4808, 0.5673], ["N", 0.7346, 0.9395, 0.5042], ["N", 0.4965, 0.162, 0.5325], ["N", 0.3425, 0.4101, 0.8186], ["Si", 0.7099, 0.1226, 0.7664], ["N", 0.6821, 0.3884, 0.3314], ["Al", 0.597, 0.6293, 0.4324], ["Si", 0.5686, 0.4381, 0.3367], ["Si", 0.9688, 0.622, 0.8728], ["Al", 0.8427, 0.7001, 0.2551], ["Si", 0.9476, 0.6316, 0.703], ["Al", 0.1878, 0.3875, 0.8427], ["N", 0.2676, 0.7833, 0.7478], ["Si", 0.7895, 0.0819, 0.5518], ["Al", 0.5351, 0.3962, 0.4663], ["N", 0.0817, 0.3857, 0.2366], ["N", 0.6729, 0.8448, 0.6604], ["Al", 0.729, 0.7844, 0.5277], ["Al", 0.5857, 0.9347, 0.6406], ["Al", 0.3974, 0.0841, 0.4657], ["N", 0.7769, 0.1959, 0.5079], ["N", 0.991, 0.9391, 0.4119], ["N", 0.4943, 0.9435, 0.2403], ["N", 0.9404, 0.6279, 0.6363], ["Si", 0.5736, 0.8863, 0.3568], ["Si", 0.9944, 0.5068, 0.4115], ["Al", 0.7881, 0.6489, 0.7956], ["N", 0.0282, 0.804, 0.722], ["N", 0.9024, 0.6005, 0.4194], ["Si", 0.9586, 0.9047, 0.7355], ["Si", 0.2234, 0.5153, 0.2571], ["N", 0.4578, 0.8331, 0.5829], ["Al", 0.7896, 0.999, 0.7038], ["N", 0.9439, 0.4953, 0.2896], ["N", 0.2617, 0.2532, 0.7043], ["Si", 0.4506, 0.5046, 0.5497], ["Si", 0.2043, 0.9946, 0.5884], ["N", 0.9357, 0.7242, 0.8403], ["Al", 0.994, 0.1307, 0.7995], ["N", 0.3566, 0.7494, 0.8473], ["N", 0.753, 0.5248, 0.235], ["N", 0.2523, 0.673, 0.2798], ["N", 0.5746, 0.3038, 0.6704], ["N", 0.4981, 0.2644, 0.8382], ["Al", 0.0921, 0.6556, 0.3107], ["Al", 0.4051, 0.2274, 0.7152], ["Si", 0.1817, 0.4869, 0.6143], ["N", 0.9345, 0.0954, 0.5743], ["Si", 0.9539, 0.3481, 0.2771], ["N", 0.8428, 0.3364, 0.3989], ["N", 0.6531, 0.0615, 0.3484], ["Si", 0.2744, 0.3238, 0.4655], ["Si", 0.211, 0.6493, 0.7048], ["N", 0.2622, 0.5421, 0.7345], ["N", 0.4194, 0.3394, 0.2996], ["N", 0.8359, 0.1043, 0.4214], ["N", 0.3327, 0.5307, 0.5829], ["Si", 0.3969, 0.231, 0.5456], ["N", 0.7503, 0.6939, 0.4732], ["Al", 0.9284, 0.9611, 0.6156], ["N", 0.4004, 0.8119, 0.3781], ["N", 0.0401, 0.4481, 0.4632], ["N", 0.5766, 0.581, 0.3121], ["N", 0.2743, 0.0205, 0.413], ["N", 0.1321, 0.7025, 0.8952], ["Al", 0.7383, 0.4247, 0.4007], ["Al", 0.9237, 0.3517, 0.8423], ["N", 0.1198, 0.3232, 0.6364], ["N", 0.2349, 0.6574, 0.6407], ["N", 0.4418, 0.494, 0.4794], ["N", 0.8669, 0.4561, 0.8767], ["N", 0.7999, 0.809, 0.7669], ["Al", 0.1354, 0.2801, 0.3457], ["Al", 0.282, 0.6299, 0.3492], ["Al", 0.3966, 0.0869, 0.8301], ["Si", 0.1043, 0.2204, 0.6904], ["N", 0.3104, 0.656, 0.4983], ["N", 0.1901, 0.2392, 0.41], ["N", 0.2119, 0.9333, 0.8376], ["N", 0.4044, 0.0776, 0.3106], ["N", 0.4845, 0.9703, 0.4746], ["N", 0.763, 0.2622, 0.8045], ["N", 0.545, 0.98, 0.7773], ["N", 0.7557, 0.2589, 0.2586], ["Al", 0.0339, 0.9091, 0.8414], ["N", 0.9592, 0.2465, 0.327], ["Si", 0.66, 0.7096, 0.6267], ["N", 0.4425, 0.9842, 0.8747], ["N", 0.6342, 0.5536, 0.6495], ["N", 0.2445, 0.1537, 0.5758], ["N", 0.6317, 0.8596, 0.8495], ["Al", 0.6735, 0.0376, 0.4653], ["Si", 0.0826, 0.4341, 0.7498], ["Al", 0.9581, 0.7714, 0.3826], ["Si", 0.495, 0.4053, 0.817], ["N", 0.585, 0.8112, 0.3014], ["N", 0.1757, 0.3398, 0.5116], ["Al", 0.6862, 0.2168, 0.6453], ["N", 0.5652, 0.6746, 0.5612], ["N", 0.499, 0.4123, 0.746], ["Al", 0.3742, 0.7955, 0.4506], ["Si", 0.6392, 0.4718, 0.7081], ["N", 0.7035, 0.4162, 0.479], ["N", 0.7937, 0.5531, 0.7347], ["Al", 0.692, 0.3698, 0.8399], ["Si", 0.6775, 0.7471, 0.3288], ["N", 0.3881, 0.571, 0.2372], ["Al", 0.2604, 0.646, 0.7963], ["N", 0.4357, 0.9246, 0.6705], ["Al", 0.0402, 0.9204, 0.2981], ["N", 0.5814, 0.4695, 0.4015], ["Si", 0.2781, 0.8414, 0.8687], ["N", 0.0707, 0.016, 0.7795], ["N", 0.6612, 0.076, 0.5925], ["Si", 0.777, 0.4216, 0.2769], ["Al", 0.8337, 0.9394, 0.433], ["N", 0.0518, 0.2725, 0.7452], ["N", 0.7215, 0.1232, 0.6968], ["N", 0.1057, 0.8193, 0.3343], ["Al", 0.1127, 0.232, 0.5726], ["Si", 0.1527, 0.0699, 0.3989], ["N", 0.1262, 0.6007, 0.375], ["N", 0.1041, 0.4809, 0.8153], ["Si", 0.4134, 0.4922, 0.2886], ["Si", 0.7733, 0.9029, 0.8137], ["Al", 0.9044, 0.2746, 0.4573], ["Al", 0.1821, 0.9229, 0.7624], ["N", 0.9106, 0.9673, 0.8579], ["Si", 0.8185, 0.1833, 0.3669], ["N", 0.6584, 0.8045, 0.3945], ["N", 0.3672, 0.241, 0.48], ["Al", 0.4854, 0.9982, 0.552], ["Al", 0.3308, 0.4128, 0.7445], ["Si", 0.506, 0.8988, 0.8385], ["Al", 0.9308, 0.5127, 0.5834], ["N", 0.0477, 0.8991, 0.6013], ["Al", 0.5741, 0.0871, 0.2865], ["N", 0.8079, 0.7806, 0.5912], ["Al", 0.4426, 0.7664, 0.2547], ["Si", 0.1553, 0.4883, 0.5103], ["N", 0.9834, 0.8533, 0.2338], ["Si", 0.3316, 0.1712, 0.3086], ["N", 0.9192, 0.6364, 0.5369], ["Si", 0.933, 0.7326, 0.5914], ["N", 0.7421, 0.3697, 0.5934], ["N", 0.2701, 0.463, 0.3255], ["N", 0.3031, 0.9292, 0.5817], ["Si", 0.4133, 0.6889, 0.5538], ["N", 0.5022, 0.3926, 0.5677], ["Si", 0.6192, 0.412, 0.6162], ["N", 0.964, 0.0292, 0.6846], ["Si", 0.3306, 0.824, 0.6223], ["N", 0.6547, 0.5192, 0.8341], ["H", 0.4212, 0.9529, 0.2212], ["H", 0.0353, 0.8759, 0.2002], ["H", 0.6589, 0.4907, 0.2204], ["H", 0.7537, 0.2441, 0.2193], ["H", 0.9944, 0.1882, 0.8898], ["H", 0.8776, 0.9742, 0.8937], ["H", 0.6068, 0.7873, 0.8771], ["H", 0.1561, 0.6369, 0.9121]]}, "definitions": "The barrier for holes is the channel's valence edge less the insulator's, and that for electrons is the insulator's conduction edge less the channel's. By our own rule, the glass's valence edge passes over one filled level for every 20 anions, which in oxides usually puts it 0.2 to 0.7 eV under the highest, and with nitrogen can put it further. Its conduction edge passes over up to as many empty levels that are spread over fewer than ten atoms.", "run_times": ["r²SCAN and HSE06 on the channel in our DFT code, 2 runs (3 to 12 atoms): 24 to 45 s each on 16 vCPUs (AMD EPYC, Intel Xeon).", "melt, quench and vibrations of the glass with PET-MAD, 6 runs (130 atoms): 1,259 to 3,785 s each on 4 vCPUs (AMD EPYC, Intel Xeon).", "r²SCAN relaxation of the glass in our DFT code, 5 runs (130 atoms): 117 to 394 s each on 16 vCPUs (AMD EPYC, Intel Xeon).", "levels of the glass in our DFT code, once with HSE06 and twice with dielectric-dependent PBE0, 5 runs (130 atoms): 137 to 277 s each on 16 vCPUs (AMD EPYC, Intel Xeon).", "r²SCAN relaxation of the glass in our DFT code, with no result: 255 s on 16 vCPUs (Intel Xeon).", "melt and quench of the film with PET-MAD, 16 runs (171 atoms): 2,177 to 3,302 s each on 4 vCPUs (AMD EPYC).", "relaxation of the sheet on the film with PET-MAD and D3, 16 runs (207 atoms): 359 to 943 s each on 4 vCPUs (AMD EPYC).", "r²SCAN+rVV10 relaxation of the stack in our DFT code, 16 runs (207 atoms): 64 to 144 s each on 16 vCPUs (AMD EPYC, Intel Xeon)."]}